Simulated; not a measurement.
{"formula": "Rb2MnF6", "space_group": "P6_3mc", "property": "magnetocrystalline anisotropy and orbital moments", "method": {"name": "r²SCAN with spin–orbit coupling, in the projected form, by second variation", "program": "dft", "known_error": "On insulators with first-row d³ or high-spin d⁵ ions in our tests, it missed the measured anisotropy by up to 0.35 meV per magnetic atom. On eight of those in the DFT code, second variation missed by up to 0.13 meV, which was half of that crystal's measured value, and gave the wrong sign for one with a tiny anisotropy. r²SCAN has no unique form for spins that can tilt. On 60 random magnets with small cells, in the DFT code but with older PAW data and coarser k-meshes, the spin–orbit part in its multicollinear form, which we trust less, differed from the projected form's by a median of 21%, and had the other sign for 6. In the projected form, second variation came within 10% of self-consistent runs for 56 of the 58 of those that had both."}, "notes": ["These values belong to the calculated collinear order, which may well not be the real one, and another order would have others.", "The anisotropy is for 0 K, and includes the dipolar energy. We haven't tested the orbital moments against measurements.", "An element's sites are numbered as they come in the structure.", "The remaining notes are on the crystal's structure and ground state.", "In our tests on five chlorides and bromides, the gap in r²SCAN with a U was up to 1.5 eV too narrow. We have tested no fluoride, whose gap may be several eV too narrow.", "r²SCAN+U can choose the wrong magnetic order, or give one to a crystal that really has none."], "caution": "Some of these results are doubtful; see the notes after them.", "structure": {"cell": {"a": 5.91, "c": 9.6}, "sites": [["Rb", "2a", 0, 0, 0], ["Rb", "2b", "1/3", "2/3", 0.2257], ["Mn", "2b", "1/3", "2/3", 0.8437], ["F", "6c", 0.1857, 0.8143, 0.7387], ["F", "6c", 0.477, 0.523, 0.9543]], "relaxed_in": "r²SCAN+U (U = 1.7 eV on Mn)", "starting_structure": "a measured one from the Crystallography Open Database"}, "values": {"anisotropy_constant_MJ_per_m3": 0.019, "anisotropy_energy_meV_per_magnetic_atom": 0.017, "easy_axis": "c", "direction_is_clear_of_the_known_error": false, "spin_magnetisation_T": 0.24, "orbital_moments_μB": {"spins along c": {"Mn": -0.016}, "spins along a": {"Mn": -0.016}}}, "ground_state": {"method": "r²SCAN+U", "program": "dft", "energy_above_hull_meV_per_atom": 0, "magnetic_order": "ferromagnetic", "kind_of_order_is_decided_in_this_method": false}, "notes_on_the_results": {"notes": ["Spin–orbit coupling is added to the collinear state by second variation. In r²SCAN the spin moments within atomic spheres are Mn 2.44, F1 0.03 μB. This calculation leaves out the U, so its moments and gap differ from the ground state's. Without spin–orbit coupling, and on a rough k-mesh, the gap is about 3.8 eV.", "The easy axis comes out as c. Spins at right angles to it, along a, cost 0.0169 meV per magnetic atom more, so K = 0.0187 MJ/m³. K is less than semilocal functionals usually miss by in an insulator, so which direction is easier isn't settled.", "In meV per magnetic atom, the energy along a less that along c is made of +0.0172 from spin–orbit coupling in second variation and −0.0003 from the dipolar fields between the atoms (without a sample's shape). Half the change in each element's spin–orbit energy is Rb +0.0004, Mn +0.0163, F +0.0005. That splits what two elements cause together equally between them, and would add up to the first part if second order were exact.", "Orbital moments are means over a site's atoms, projected on orthogonalised (Löwdin) atomic orbitals, in second variation, and positive where parallel to the atom's spin.", "The anisotropy field 2|K|/M would be 0.195 T and the hardness 0.64, but no field, magnetic hardness or energy product is given as a value, since K's sign isn't settled.", "The dipolar part is summed over the spin density of the run without spin–orbit coupling. It leaves out each atom's field on itself, taking an atom to be all the points that lie nearest to it. With touching spheres as the atoms, it would be +0.0006 meV per magnetic atom, in place of −0.0003.", "In its projected form, r²SCAN sees the spin density only along the direction that is being tested, so a tilt of the spins away from that direction has no exchange field.", "The finest k-mesh has 384 points, with a smearing of 0.05 eV. The directions are compared by their free energies at that smearing. The PAW data and the cutoff, of 627 eV, are the defaults of the DFT code.", "The remaining notes are on the crystal's structure and ground state.", "The magnetic order is undecided, since the lowest states are too close to rank with confidence."]}, "run_times": {"this_property": ["r²SCAN single point (18 atoms, 48 k-points, spin-polarised): 36 s on 4 vCPUs (Intel Xeon).", "NumPy and SciPy, dipolar sum over the spin density: 30 s on 4 vCPUs (Intel Xeon).", "r²SCAN single point with force-theorem magnetic anisotropy, continued from the converged state (18 atoms, 48 k-points, 384-point k-mesh for the non-self-consistent bands, spin-polarised): 4.0 min on 4 vCPUs (Intel Xeon).", "Together these used 20 vCPU-minutes."]}}